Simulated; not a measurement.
{"formula": "AgCuF3", "space_group": "C2/c", "property": "dielectric response", "method": {"name": "r²SCAN finite displacements for the vibrations and the Born charges, by forces and Berry phases, and HSE06 perturbation theory for the electronic permittivity, at 0 K, in its magnetic order", "program": "dft", "known_error": "In our tests of this method on magnetic insulators in which HSE06 gave a value, most of them with a U, the electronic permittivity was typically 5% from the measured one (12 crystals, whose mean errors reached 10%), and the static one typically 7% (15, many measured at room temperature, whose mean errors reached 21%)."}, "notes": ["Perturbation theory here doesn't take r²SCAN with spin, so the electronic permittivity is HSE06's, on the same structure.", "The indices and the reflectance, at normal incidence, hold well below the gap and above the vibrations, and the polarisability is by Clausius and Mossotti's relation. A single permittivity is a mean over directions, and the single index and the reflectance follow from the mean electronic permittivity. The principal indices are listed lowest first, and the birefringence is their spread.", "Tensors have x along a and y in the plane of a and b, and a Born tensor is that of the atom at its site's listed position, with a row for each direction of the field. An element's sites are numbered in the structure's order.", "The listed frequencies are harmonic, at Γ and transverse, with each degenerate set given once. Stability away from Γ wasn't calculated.", "The remaining notes are on the crystal's structure and ground state.", "r²SCAN can choose the wrong magnetic order, or give one to a crystal that really has none."], "caution": "Some of these results are doubtful; see the notes after them.", "values": {"static_permittivity": 7.76, "electronic_permittivity": 2.79, "ionic_permittivity": 4.98, "refractive_index": 1.67, "principal_refractive_indices": [1.638, 1.674, 1.696], "birefringence": 0.058, "reflectance_below_the_gap": 0.063, "electronic_polarisability_Å3_per_formula_unit": 5.56, "static_permittivity_tensor": [[8.35, 0, -1.3], [0, 8.01, 0], [-1.3, 0, 6.93]], "electronic_permittivity_tensor": [[2.82, 0, 0.03], [0, 2.68, 0], [0.03, 0, 2.86]], "born_charges_e": [{"site": "Ag", "mean": 1.4, "tensor": [[1.43, 0, 0.07], [0, 1.27, 0], [0.06, 0, 1.5]]}, {"site": "Cu", "mean": 2.14, "tensor": [[2.24, 0.27, -0.07], [0.24, 1.76, -0.25], [0, -0.21, 2.43]]}, {"site": "F1", "mean": -1.17, "tensor": [[-1.45, 0, -0.42], [0, -0.9, 0], [-0.44, 0, -1.16]]}, {"site": "F2", "mean": -1.19, "tensor": [[-1.11, -0.11, 0.21], [-0.19, -1.06, 0.31], [0.19, 0.13, -1.39]]}], "infrared_active_frequencies_cm-1": [87, 88, 122, 132, 152, 179, 192, 214, 220, 253, 269, 294, 474, 479, 494], "permittivity_that_each_adds": [0.8, 1.01, 0.23, 0.0, 0.16, 0.57, 0.43, 0.24, 0.31, 0.02, 0.6, 0.04, 0.26, 0.1, 0.22], "other_optical_frequencies_cm-1": [15, 59, 69, 71, 104, 161, 213, 249, 268, 286, 364, 488], "highest_polar_longitudinal_frequency_cm-1": 562}, "structure": {"cell": {"a": 9.457, "b": 5.813, "c": 5.581, "beta": 125.6}, "sites": [["Ag", "4e", 0, 0.2423, 0.25], ["Cu", "4c", 0.25, 0.25, 0], ["F", "4e", 0, 0.8016, 0.25], ["F", "8f", 0.2303, 0.4208, 0.694]], "relaxed_in": "r²SCAN", "starting_structure": "a calculated one from the Materials Project"}, "ground_state": {"method": "r²SCAN", "program": "dft", "energy_above_hull_meV_per_atom": 0, "magnetic_order": "antiferromagnetic", "kind_of_order_is_decided_in_this_method": false}, "notes_on_the_results": {"notes": ["Of the 4.98 that the ions add to the mean permittivity, 1.01 comes from the vibration at 88 cm⁻¹ (kinetic energy 52% Ag, 27% Cu and 21% F), 0.80 from that at 87 cm⁻¹ (50% Ag, 28% Cu and 21% F) and 0.60 from that at 269 cm⁻¹ (83% F and 14% Cu). The polar vibrations' mean frequency, weighted by what each adds and taken over inverse squares, is 127 cm⁻¹.", "The lowest optical vibration's kinetic energy is 83% F and 17% Ag, and the highest one's 82% F and 18% Cu.", "The lowest frequency is too near zero to tell whether the crystal would distort, since for such a vibration a real one under 20 cm⁻¹ can't be told from an imaginary one.", "Where the gap without exact exchange is narrow or closed, as it is here, HSE06's electronic permittivity can be far off.", "Whether it has a gap depends on its magnetic state, since it is a metal in at least one other that was tried.", "The structure's symmetry forbids piezoelectricity.", "For comparison, the crystal was relaxed again and calculated wholly in PBEsol, with a U of 7 eV on Cu. Its volume there is 0.1% smaller. Its gap on the k-mesh is then 1.57 eV. That gives a mean electronic permittivity of 3.44 and a static one of 9.55, with the lowest vibration at 13i cm⁻¹. That relaxation, and any run in PBEsol with phonons or Berry phases, count in this record's times, but not in its values.", "The remaining notes are on the crystal's structure and ground state.", "The crystal's relaxation began in space group R-3c with 10 atoms in the primitive cell, and didn't keep that symmetry.", "The magnetic order is undecided, since the states that were compared may fill their orbitals differently.", "Against the structure on which the magnetic orders were first compared, the lowest one's relaxation strains the crystal by up to 4.0% and shifts atoms by up to 0.28 Å.", "Without a U, the gap in r²SCAN of a compound with moments on an open d shell can be several times too narrow."]}, "run_times": {"this_property": ["r²SCAN finite-difference Γ-point phonons with their ground state (20 atoms, 96 k-points, spin-polarised): 14 min on 16 vCPUs (Intel Xeon).", "r²SCAN single point with Berry-phase polarisation, 16 runs (20 atoms, 245 k-points, spin-polarised): 17 s to 2.4 min each on 16 vCPUs, summing to 24 min.", "HSE06 single point (20 atoms, 36 k-points, spin-polarised): 55 s on 16 vCPUs (AMD EPYC).", "HSE06 DFPT permittivity and Born charges with their ground state (20 atoms, 36 k-points, further k-points of its own for the field's response, spin-polarised): 16 min on 32 vCPUs (Intel Xeon).", "PBEsol+U single point, 4 runs (20 atoms, spin-polarised): from 19 s to 44 s (both of those: 36 k-points) on 4 vCPUs (Intel Xeon), summing to 1.9 min.", "PBEsol+U single point (20 atoms, 160 k-points, spin-polarised): 18 s on 16 vCPUs (Intel Xeon).", "PBEsol+U search for the lowest filling of the orbitals, 2 runs (20 atoms, 12 k-points, spin-polarised, light settings): 18 to 81 s each on 4 vCPUs (Intel Xeon).", "PBEsol+U relaxation (20 atoms, 36 k-points, spin-polarised, 6 steps): 26 s on 16 vCPUs (Intel Xeon).", "PBEsol+U single point with band energies, 2 runs (20 atoms, 160 k-points, spin-polarised): 16 s (bands at 5 k-points) and 38 s (bands at 96 k-points) on 16 vCPUs (Intel Xeon).", "PBEsol+U DFPT Γ-point phonons, permittivity and Born charges with their ground state (20 atoms, 72 k-points, further k-points of its own for the field's response, spin-polarised): 5.8 min on 16 vCPUs (Intel Xeon).", "Together these used 21 vCPU-hours."]}}